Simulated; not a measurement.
{"material": "A monolayer of Ga₂Se₃, of α-In₂Se₃'s type, at +4% biaxial strain", "series": ["A monolayer of Ga₂Se₃: the biaxial strain changes"], "method": "Plane-wave PAW DFT in VASP, with static nuclei and a dipole correction, for a free-standing layer. It's relaxed in r²SCAN+rVV10 at 600 eV and 9×9 k-points, and everything is relaxed again in each of r²SCAN, PBEsol and LDA. In PBEsol, in which some of its forms have small gaps, the energies of its path and forms are instead from single points on those structures, with 18×18 k-points. The strain is from each method's own relaxed lattice (positive is tensile), and is held. No larger cell was tried, so an antipolar or other form could lie lower. HSE06 gives single points on the r²SCAN+rVV10 structures, at 600 eV and 9×9 k-points. Levels are generalised Kohn–Sham ones, on the mesh and the lines of symmetry, or for HSE06 on its mesh and at the main method's edges and valleys. Spin–orbit coupling is left out unless it's named, and starts with spin were tried in r²SCAN+rVV10. The layer's type of structure is assumed, and it may never have been made in that form. The polar form is tested by shaking it and relaxing it again without symmetry, in one cell. A reversal is the same in every cell, on the polar form's lattice. Its path is a climbing-image elastic band without symmetry, by way of the lowest of several forms that lie midway between the polarities. Any other of those that lies under that band's top gets a band too, and the lowest top, to within 1%, is the barrier. It's tested for a lower way beside it, by its curvatures or, if it's a midway form, by a shake. HSE06's barrier is the summit of a curve through its energies and slopes at every point of r²SCAN+rVV10's path, and not its own saddle's. Real layers switch by nuclei and moving walls, so the barrier gives no coercive field or Curie temperature. The FFT grids are set by hand, so that compared runs share them, and VASP warns wherever one is under its accurate size.", "definitions": "The cell is hexagonal, with 5 atoms. In the polar form the planes are stacked as AbBcA from the bottom, so that the lower metal is fourfold and the upper one sixfold, and reversal swaps those. The polar shift is the middle anion's height over the metals' mean. A metal counts as sixfold if its second distance to that anion is under 1.38 times its first, unless both metals' are over 1.3 times and they have slid over 0.3 of the lattice constant from the stacking AbCaB. The potential's step is the electrostatic potential in the vacuum above less that below, and so is positive where the dipole points up. An electron's vacuum level is that much higher below than above. The polarisation is the dipole per area, which is ε₀ times the step. The barrier is the top of the path over the polar form, with that form's lattice held.", "known_errors": ["Against measurements, r²SCAN+rVV10's mean absolute error, as a share of their mean, is 0.4% for lattice constants (16 values; 8% in changes between like cases, with 15 of 16 the right way; mark met); 21% for polar displacements in the types of NbOI₂ and CuInP₂S₆ (8 values, mostly too low; 33% in changes between like cases, with 5 of 5 the right way; mark missed); 5% for the metals' pairing in NbOI₂'s type (3 values, mostly too high; 16% in changes between like cases, with 3 of 3 the right way; mark met); and it's right on whether one cell is polar, antipolar or centred for 17 of 17 compounds (mark met). The marks are our own, and were set beforehand. Nearly all those measurements are of bulk crystals, and some at room temperature. They don't include the lattices of SnS, SnSe, GeS or GeSe, on which the methods differ far more.", "Polarisations and barriers weren't checked against measurements. In an early sample of these monolayers, r²SCAN+rVV10's barriers differ from the RPA's by 4.6% (4 cases, mostly above, and 8% at worst). A barrier depends steeply on the lattice. Repeats with other shakes and four times the search found no lower form, and moved the relaxed barriers by up to 0.2 meV a cell in SnS, GeSe and In₂Se₃, and 2.5 meV (0.9%) in CuInP₂S₆.", "In an early sample, Quantum ESPRESSO differs from VASP by 0.1% (2 cases, mostly below, and 0.8% at worst) in the polarisation, and 3.0% (2 cases, and 47% at worst) in the barrier. Each such percentage is the sum of the differences' sizes over the sum of the values'. A later case can differ by more than the sample's worst.", "Band edges and gaps weren't checked against measurements. These methods' gaps, HSE06's included, are usually under a free layer's quasiparticle gap."], "verdict": {"r²SCAN+rVV10": "The polar form is a local minimum.", "r²SCAN": "The polar form is a local minimum.", "PBEsol": "The polar form is a local minimum.", "LDA": "The polar form is a local minimum.", "methods_agree_on_whether_it_has_a_stable_polar_form": "yes", "lower_forms": "Another form, listed below or met on the path of reversal, lies under it by at least 44 meV a cell in r²SCAN+rVV10 and 68 meV a cell in r²SCAN."}, "form_relaxed_from_a_polar_start": {"r²SCAN+rVV10": {"lattice_A": [3.927], "thickness_A": 6.15, "polar_shift_A": 0.38}, "r²SCAN": {"lattice_A": [3.945], "thickness_A": 6.15, "polar_shift_A": 0.381}, "PBEsol": {"lattice_A": [3.922], "thickness_A": 6.15, "polar_shift_A": 0.4}, "LDA": {"lattice_A": [3.885], "thickness_A": 6.11, "polar_shift_A": 0.397}, "r²SCAN+rVV10_bonds_A": ["Ga: 1 Se at 2.33, 3 Se at 2.51", "Ga: 3 Se at 2.56, 3 Se at 2.76"], "tension_along_x_and_y_N_per_m": {"r²SCAN+rVV10": [4.58, 4.58], "r²SCAN": [4.46, 4.46], "PBEsol": [4.16, 4.16], "LDA": [4.41, 4.41]}, "polarisation_pC_per_m": {"r²SCAN+rVV10": -10.27, "r²SCAN": -10.03, "PBEsol": -9.49, "LDA": -9.82, "HSE06": -10.65}, "potential's_step_V": {"r²SCAN+rVV10": -1.16, "r²SCAN": -1.133, "PBEsol": -1.072, "LDA": -1.109, "HSE06": -1.202}, "gap_eV": {"r²SCAN+rVV10": 1.139, "r²SCAN": 1.111, "PBEsol": 0.746, "PBEsol with spin–orbit coupling": 0.736, "LDA": 0.721, "HSE06": 1.522}, "valence_and_conduction_edges_against_the_vacuum_above_eV": {"r²SCAN+rVV10": [-6.627, -5.488], "r²SCAN": [-6.62, -5.509], "PBEsol": [-6.288, -5.542], "PBEsol with spin–orbit coupling": [-6.268, -5.532], "LDA": [-6.453, -5.732], "HSE06": [-6.885, -5.362]}, "their_places": {"r²SCAN+rVV10": ["0.38 of the way from Γ to M", "Γ"], "PBEsol with spin–orbit coupling": ["0.38 of the way from Γ to M", "Γ"], "HSE06": ["0.38 of the way from Γ to M", "Γ"]}}, "other_forms'_energies_on_that_lattice_meV_per_cell": {"with sixfold metals and the middle anion centred (AbCaB)": {"r²SCAN+rVV10": 642.71, "r²SCAN": 699.68, "PBEsol": 523.0, "LDA": 510.84, "HSE06": 706.55}, "with both metals fourfold": {"r²SCAN+rVV10": -43.5, "r²SCAN": -67.85, "PBEsol": 21.4, "LDA": 34.04}, "polar, but stacked as AbBaC": {"r²SCAN+rVV10": 2.85, "r²SCAN": 2.55, "PBEsol": 3.81, "LDA": 4.57}}, "reversal_with_the_lattice_held": {"barrier_meV_per_cell": {"r²SCAN+rVV10": 12.55, "r²SCAN": 8.67, "PBEsol": 39.86, "LDA": 47.67, "HSE06": 6.02}, "deeper_well": "In r²SCAN+rVV10, r²SCAN and HSE06 this path passes through a deeper well, out of which the climb is greater than the barrier.", "methods_agree_that_the_top_is_above_the_polar_form": "yes", "route": {"r²SCAN+rVV10": "By the form with both metals fourfold, with a top on each side of that.", "r²SCAN": "By the form with both metals fourfold, with a top on each side of that.", "PBEsol": "By the form with both metals fourfold, with a top on each side of that.", "LDA": "By the form with both metals fourfold, with a top on each side of that."}, "r²SCAN+rVV10_path": {"note": "The second half is the first one's image.", "distance_over_all_atoms_A": [0.0, 0.29, 0.58, 0.78, 1.12, 1.45, 1.79, 2.17, 2.46], "energy_meV_per_cell": [0.0, 3.6, 10.5, 12.5, 5.8, -11.5, -30.5, -40.7, -43.5], "HSE06_energy_meV_per_cell": [0.0, 2.9, 6.0, 4.4, -7.7, -27.0, -46.3, -56.0, -58.1], "polar_shift_A": [0.38, 0.37, 0.34, 0.31, 0.25, 0.18, 0.11, 0.04, 0.0], "potential's_step_V": [-1.16, -1.12, -1.0, -0.9, -0.67, -0.48, -0.32, -0.15, 0.0], "bonds_at_the_top_A": ["Ga: 1 Se at 2.32, 2 Se at 2.50, 1 Se at 2.51", "Ga: 1 Se at 2.50, 1 Se at 2.54, 1 Se at 2.55, 1 Se at 2.56, 1 Se at 3.00, 1 Se at 3.01"], "largest_force_left_at_the_top_eV_per_A": 0.007}}, "r²SCAN+rVV10_structure_relaxed_from_a_polar_start": {"cell_A": [[3.401, -1.9636, 0.0], [3.401, 1.9636, 0.0], [0.0, 0.0, 21.0]], "fractional_positions": {"Se": "0.0000 0.0000 0.3536; 0.3333 0.3333 0.5154; 0.0000 0.0000 0.6465", "Ga": "0.3333 0.3333 0.4044; 0.6667 0.6667 0.5901"}}, "run_times": ["r²SCAN+rVV10 relaxation in VASP, 5 runs (5 atoms): 185 to 680 s each on 8 vCPUs (AMD EPYC, Intel Xeon).", "r²SCAN+rVV10 single point and bands in VASP (5 atoms): 156 s on 16 vCPUs (Intel Xeon).", "r²SCAN+rVV10 relaxation in VASP, 6 runs (5 atoms): 400 to 1,491 s each on 16 vCPUs (AMD EPYC).", "r²SCAN+rVV10 elastic band in VASP, 2 runs (5 atoms): 1,906 to 2,108 s each on 32 vCPUs (AMD EPYC, Intel Xeon).", "r²SCAN relaxation in VASP, 4 runs (5 atoms): 150 to 256 s each on 8 vCPUs (AMD EPYC, Intel Xeon).", "r²SCAN single point and bands in VASP (5 atoms): 98 s on 16 vCPUs (Intel Xeon).", "r²SCAN relaxation in VASP, 6 runs (5 atoms): 253 to 1,452 s each on 16 vCPUs (AMD EPYC, Intel Xeon).", "r²SCAN elastic band in VASP (5 atoms): 1,694 s on 32 vCPUs (AMD EPYC).", "PBEsol relaxation in VASP, 10 runs (5 atoms): 52 to 866 s each on 8 vCPUs (AMD EPYC, Intel Xeon).", "PBEsol single point and bands in VASP (5 atoms): 76 s on 8 vCPUs (AMD EPYC).", "PBEsol single point and bands with spin–orbit coupling in VASP (5 atoms): 207 s on 16 vCPUs (AMD EPYC).", "PBEsol elastic band in VASP (5 atoms): 1,055 s on 32 vCPUs (AMD EPYC).", "PBEsol single points in VASP, 3 runs (5 atoms): 45 to 48 s each on 8 vCPUs (AMD EPYC, Intel Xeon).", "PBEsol single points in VASP, 8 runs (5 atoms): 55 to 119 s each on 32 vCPUs (AMD EPYC, Intel Xeon).", "PBEsol single points in VASP, 3 runs (5 atoms): 65 to 88 s each on 16 vCPUs (AMD EPYC, Intel Xeon).", "LDA relaxation in VASP, 10 runs (5 atoms): 52 to 681 s each on 8 vCPUs (AMD EPYC, Intel Xeon).", "LDA single point and bands in VASP (5 atoms): 113 s on 8 vCPUs (AMD EPYC).", "LDA elastic band in VASP (5 atoms): 782 s on 32 vCPUs (Intel Xeon).", "HSE06 single point in VASP, 11 runs (5 atoms): 656 to 2,814 s each on 32 vCPUs (AMD EPYC, Intel Xeon).", "r²SCAN+rVV10 single points with spin in VASP (5 atoms): 774 s on 16 vCPUs (AMD EPYC).", "r²SCAN+rVV10 single points with spin in VASP (5 atoms): 421 s on 8 vCPUs (AMD EPYC)."]}